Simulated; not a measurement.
{"formula": "In2PoSe2", "space_group": "I4_1md", "property": "electric field gradients and quadrupole couplings", "method": {"name": "r²SCAN+rVV10", "program": "dft", "known_error": "In our tests on 74 crystals, 83 quadrupole couplings of various elements lay typically 10% from the measured ones, and within 25% four times in five, though small ones can be far off."}, "notes": ["The gradients are for atoms at rest. Vzz is the tensor's principal value of largest size. A coupling is the size of eQVzz/h, for the isotope's tabulated quadrupole moment Q (Stone, IAEA, INDC(NDS)-0833, 2021).", "Spin–orbit coupling is left out, which can move the gradients at and beside In and Po. In our tests it moved some heavy elements' by next to nothing, and Bi's in Bi₂Se₃ by over half.", "We haven't compared a gradient at Po with measurement, so the known error doesn't cover it.", "The remaining notes are on the crystal's structure and ground state.", "Nearly all the compounds of Po from which the hull is built are copies of like elements' compounds, so a missing competing phase is likelier than usual.", "Without spin–orbit coupling, the gap in r²SCAN+rVV10 of a compound of Pb, Bi or Po can be far wider than the real one, as it is in PbTe and Bi₂Te₃.", "With spin–orbit coupling a gap in r²SCAN+rVV10 is usually too narrow, so it needn't be nearer the real one than the gap without."], "values": {"sites": {"In": {"Vzz_1e21_V_per_m2": -8.72, "asymmetry": 0.34, "Vzz_axis": "towards a neighbouring Po", "isotope": "115In", "quadrupole_coupling_size_MHz": 163, "highest_NQR_line_MHz": 26.9}, "Po": {"Vzz_1e21_V_per_m2": -130, "asymmetry": 0.06}, "Se": {"Vzz_1e21_V_per_m2": -6.51, "asymmetry": 0.35}}}, "structure": {"cell": {"a": 7.775, "c": 11.278}, "sites": [["In", "8b", 0, 0.2285, 0], ["Po", "4a", 0, 0, 0.5835], ["Se", "8b", 0, 0.2477, 0.2299]], "relaxed_in": "r²SCAN+rVV10", "starting_structure": "a guess, made by putting other elements into another crystal's structure, with its cell estimated from like compounds, by learned potentials and a fit to DFT's volumes"}, "ground_state": {"method": "r²SCAN+rVV10", "program": "dft", "energy_above_hull_meV_per_atom": 1, "magnetic_order": "none"}, "notes_on_the_results": {"notes": ["By Löwdin's projections, In's p orbital along the axis of Vzz holds 0.61 electrons, and the two across it 0.51 each on average. These counts move charge from anions to cations, so they compare only between sites with like neighbours, and to about 0.03 electron. In our tests an imbalance of under 0.2 electron followed the gradient poorly."]}, "run_times": {"this_property": ["r²SCAN+rVV10 single point with electric field gradients (10 atoms, 5×5×5 k-mesh): 59 s on 4 vCPUs (Intel Xeon).", "r²SCAN+rVV10 single point (10 atoms, 5×5×5 k-mesh): 68 s on 4 vCPUs (Intel Xeon).", "Together these used 8.5 vCPU-minutes."]}}